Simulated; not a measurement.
{"series": "Capture at the (+5/+4) level of Se on an anion's site, in several hosts", "what_changes": "the host", "about": "These values are gathered from the members' own records, and the series may have further members that aren't given here. A pair of members is compared in the methods that have both. The methods disagree on it if two put it in opposite orders, each by more than any stated margin, and it's otherwise too close to tell if one is within that margin. Signs are counted likewise. A percentage is null where the mean size is within the margin. Agreement between methods doesn't show that they're right.", "quantities": [{"quantity": "the level above the valence band, in eV", "methods_and_checks": ["DFT, in supercells of 120 to 224 sites, with the screened hybrid HSE06, r²SCAN with 1/ε∞ of exact exchange (DD-r²SCAN), the middle-range hybrid HISS and plain r²SCAN. Each has its own band edges and its own curves, along the line between the two charges' minima. A small v is a vacancy. HSE06's levels passed their lab check, missing 55 measured ones, mostly in Si, Ge and GaN, by 0.13 eV on average (10% of the gap), while HISS's and r²SCAN's failed it. HSE06's differences within a host missed by 0.14 eV, nearly their own mean size, its only three in oxides were about 0.4 eV too shallow, and no gate oxide or silicon nitride was checked."], "members": [{"member": "Se_O in bixbyite In₂O₃", "note": "+5 is never the stable charge. Its own record has further notes. In Se_O(+5), Se has left its site. In Se_O(+4), Se has left its site. It's outside the gap in r²SCAN.", "HSE06": 0.14, "DD-r²SCAN": 0.57, "HISS": 0.55, "r²SCAN": -0.52}, {"member": "Se_O in β-Ga₂O₃", "note": "It lies on site 2 of O's 3 kinds (4 Ga at a mean 2.01 Å in the crystal). +5 is never the stable charge. Its own record has further notes. In Se_O(+5), Se has left its site. In Se_O(+4), Se has left its site. It's outside the gap in r²SCAN.", "HSE06": 0.56, "DD-r²SCAN": 1.2, "HISS": 1.06, "r²SCAN": -0.21}, {"member": "Se_O in monoclinic ZrO₂", "note": "It lies on site 1 of O's 2 kinds (4 Zr at a mean 2.21 Å in the crystal). +5 is never the stable charge. Its own record has further notes. In Se_O(+5), Se has left its site. In Se_O(+4), Se has left its site. It's outside the gap in r²SCAN.", "HSE06": 0.29, "DD-r²SCAN": 0.58, "HISS": 0.63, "r²SCAN": -0.31}, {"member": "Se_O in monoclinic HfO₂", "note": "It lies on site 1 of O's 2 kinds (4 Hf at a mean 2.20 Å in the crystal). +5 is never the stable charge. Its own record has further notes. In Se_O(+5), Se has left its site. In Se_O(+4), Se has left its site. It's outside the gap in r²SCAN.", "HSE06": 0.05, "DD-r²SCAN": 0.43, "HISS": 0.4, "r²SCAN": -0.5}, {"member": "Se_O in α-Al₂O₃", "note": "Its own record has further notes. In Se_O(+5), Se has left its site. In Se_O(+4), Se has left its site.", "HSE06": 1.08, "DD-r²SCAN": 2.08, "HISS": 1.61, "r²SCAN": 0.37}], "agreement": {"margin": 0.03, "all methods": {"on_each_member's_sign": {"agree": 1, "disagree": 4}, "on_each_pair's_order": {"agree": 8, "disagree": 0, "too_close_to_tell": 2}}, "DD-r²SCAN against HSE06": {"on_each_member's_sign": {"agree": 5, "disagree": 0}, "on_each_pair's_order": {"agree": 9, "disagree": 0, "too_close_to_tell": 1}, "mean_difference": 0.548, "mean_absolute_difference_as_percent_of_the_mean_size": 129.2, "mean_absolute_difference_in_changes_between_members_as_percent_of_their_mean_size": 67.7}, "HISS against HSE06": {"on_each_member's_sign": {"agree": 5, "disagree": 0}, "on_each_pair's_order": {"agree": 10, "disagree": 0}, "mean_difference": 0.426, "mean_absolute_difference_as_percent_of_the_mean_size": 100.5, "mean_absolute_difference_in_changes_between_members_as_percent_of_their_mean_size": 21.4}, "r²SCAN against HSE06": {"on_each_member's_sign": {"agree": 1, "disagree": 4}, "on_each_pair's_order": {"agree": 9, "disagree": 0, "too_close_to_tell": 1}, "mean_difference": -0.658, "mean_absolute_difference_as_percent_of_the_mean_size": 155.2, "mean_absolute_difference_in_changes_between_members_as_percent_of_their_mean_size": 22.2}}}, {"quantity": "the mean of the two charges' relaxation energies, in eV", "methods_and_checks": ["DFT, in supercells of 120 to 224 sites, with the screened hybrid HSE06, r²SCAN with 1/ε∞ of exact exchange (DD-r²SCAN), the middle-range hybrid HISS and plain r²SCAN. Each has its own band edges and its own curves, along the line between the two charges' minima. A small v is a vacancy. These missed their lab check: 20 in HSE06, mostly in GaN, were too large by 0.17 eV on average (53% of their mean), as an offset and not a factor, though changes within a host were good to 28%."], "members": [{"member": "Se_O in bixbyite In₂O₃", "note": "+5 is never the stable charge. Its own record has further notes. In Se_O(+5), Se has left its site. In Se_O(+4), Se has left its site. r²SCAN's rests on an extended curve.", "HSE06": 0.95, "DD-r²SCAN": 1.01, "HISS": 1.09}, {"member": "Se_O in β-Ga₂O₃", "note": "It lies on site 2 of O's 3 kinds (4 Ga at a mean 2.01 Å in the crystal). +5 is never the stable charge. Its own record has further notes. In Se_O(+5), Se has left its site. In Se_O(+4), Se has left its site. r²SCAN's rests on an extended curve.", "HSE06": 1.34, "DD-r²SCAN": 1.42, "HISS": 1.45, "r²SCAN": 1.19}, {"member": "Se_O in monoclinic ZrO₂", "note": "It lies on site 1 of O's 2 kinds (4 Zr at a mean 2.21 Å in the crystal). +5 is never the stable charge. Its own record has further notes. In Se_O(+5), Se has left its site. In Se_O(+4), Se has left its site. r²SCAN's rests on an extended curve.", "HSE06": 0.87, "DD-r²SCAN": 0.9, "HISS": 0.99, "r²SCAN": 0.71}, {"member": "Se_O in monoclinic HfO₂", "note": "It lies on site 1 of O's 2 kinds (4 Hf at a mean 2.20 Å in the crystal). +5 is never the stable charge. Its own record has further notes. In Se_O(+5), Se has left its site. In Se_O(+4), Se has left its site. r²SCAN's rests on an extended curve.", "HSE06": 0.88, "DD-r²SCAN": 0.92, "HISS": 1.0, "r²SCAN": 0.69}, {"member": "Se_O in α-Al₂O₃", "note": "Its own record has further notes. In Se_O(+5), Se has left its site. In Se_O(+4), Se has left its site.", "HSE06": 1.3, "DD-r²SCAN": 1.39, "HISS": 1.4, "r²SCAN": 1.22}]}, {"quantity": "the classical barrier to capturing an electron, in eV, where the level is in the gap and the curves give one under 2.5", "methods_and_checks": ["DFT, in supercells of 120 to 224 sites, with the screened hybrid HSE06, r²SCAN with 1/ε∞ of exact exchange (DD-r²SCAN), the middle-range hybrid HISS and plain r²SCAN. Each has its own band edges and its own curves, along the line between the two charges' minima. A small v is a vacancy. These missed their lab check: half of 16 in HSE06 were 0.12 to 2.3 eV where the measured activation energy is under 0.09, so a high one doesn't show that the real capture is slow."], "members": [{"member": "Se_O in bixbyite In₂O₃", "note": "+5 is never the stable charge. Its own record has further notes. In Se_O(+5), Se has left its site. In Se_O(+4), Se has left its site. HSE06's and DD-r²SCAN's rest on an extended curve."}, {"member": "Se_O in β-Ga₂O₃", "note": "It lies on site 2 of O's 3 kinds (4 Ga at a mean 2.01 Å in the crystal). +5 is never the stable charge. Its own record has further notes. In Se_O(+5), Se has left its site. In Se_O(+4), Se has left its site. HSE06's, DD-r²SCAN's and HISS's rest on an extended curve."}, {"member": "Se_O in monoclinic ZrO₂", "note": "It lies on site 1 of O's 2 kinds (4 Zr at a mean 2.21 Å in the crystal). +5 is never the stable charge. Its own record has further notes. In Se_O(+5), Se has left its site. In Se_O(+4), Se has left its site. HSE06's is over 2.5."}, {"member": "Se_O in monoclinic HfO₂", "note": "It lies on site 1 of O's 2 kinds (4 Hf at a mean 2.20 Å in the crystal). +5 is never the stable charge. Its own record has further notes. In Se_O(+5), Se has left its site. In Se_O(+4), Se has left its site. HSE06's is over 2.5."}, {"member": "Se_O in α-Al₂O₃", "note": "Its own record has further notes. In Se_O(+5), Se has left its site. In Se_O(+4), Se has left its site. HSE06's is over 2.5."}]}, {"quantity": "the classical barrier to capturing a hole, in eV, where the level is in the gap and the curves give one under 2.5", "methods_and_checks": ["DFT, in supercells of 120 to 224 sites, with the screened hybrid HSE06, r²SCAN with 1/ε∞ of exact exchange (DD-r²SCAN), the middle-range hybrid HISS and plain r²SCAN. Each has its own band edges and its own curves, along the line between the two charges' minima. A small v is a vacancy. These missed their lab check: half of 16 in HSE06 were 0.12 to 2.3 eV where the measured activation energy is under 0.09, so a high one doesn't show that the real capture is slow."], "members": [{"member": "Se_O in bixbyite In₂O₃", "note": "+5 is never the stable charge. Its own record has further notes. In Se_O(+5), Se has left its site. In Se_O(+4), Se has left its site.", "DD-r²SCAN": 0.05, "HISS": 0.07}, {"member": "Se_O in β-Ga₂O₃", "note": "It lies on site 2 of O's 3 kinds (4 Ga at a mean 2.01 Å in the crystal). +5 is never the stable charge. Its own record has further notes. In Se_O(+5), Se has left its site. In Se_O(+4), Se has left its site.", "DD-r²SCAN": 0.0, "HISS": 0.02}, {"member": "Se_O in monoclinic ZrO₂", "note": "It lies on site 1 of O's 2 kinds (4 Zr at a mean 2.21 Å in the crystal). +5 is never the stable charge. Its own record has further notes. In Se_O(+5), Se has left its site. In Se_O(+4), Se has left its site.", "DD-r²SCAN": 0.02, "HISS": 0.03}, {"member": "Se_O in monoclinic HfO₂", "note": "It lies on site 1 of O's 2 kinds (4 Hf at a mean 2.20 Å in the crystal). +5 is never the stable charge. Its own record has further notes. In Se_O(+5), Se has left its site. In Se_O(+4), Se has left its site.", "DD-r²SCAN": 0.06, "HISS": 0.09}, {"member": "Se_O in α-Al₂O₃", "note": "Its own record has further notes. In Se_O(+5), Se has left its site. In Se_O(+4), Se has left its site.", "HSE06": 0.01, "DD-r²SCAN": 0.09, "HISS": 0.01}]}]}